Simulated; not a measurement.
{"material": "amorphous SiO₂/largely crystalline HfO₂ with an oxide layer of 50% B and 50% Sc", "family": "dipole layers between amorphous silica and largely crystalline hafnia", "design": {"dopant": "B", "codopant": "Sc", "share": 50}, "added_cations_1e14_per_cm2": {"B": 3.63, "Sc": 3.63}, "method": "Learned potentials made this structure. NEP89 quenched the two films, and PET-MAD relaxed them, and then, with every mass set to 25 u, melted the middle of the stack at 5000 K, held it at 3200 K for 4.5 ps, cooled it to 1400 K in 9 ps and then to 100 K, and relaxed it. r²SCAN at 500 eV (PAW, Γ point, dipole correction) then relaxed it for up to 12 steps, towards 0.12 eV/Å. Atoms tagged 0 stayed where the potentials put them, and those tagged 2 moved as one body. The undoped stacks' and crystalline oxides' values were calculated beforehand in the DFT code, with the same PAW files. A threshold shift is the vacuum step of a blank, which is the same stack with a layer of HfO₂, less this stack's.", "check_against_measurements": "This method missed its check: for six elements, differences between mean shifts were 0.32 V off, where 0.25 was allowed and predicting no change gives 0.44. That supports a large change's direction, and not its size. The other quantities are unchecked. No measured shift was compared for B. Measured with Sc alone, in other stacks: −0.05 V for a whole film of its oxide, with fixed charge taken out (Adachi et al., ECS Transactions 11(4), 157, 2007).", "limits": "There is no silicon channel, gate metal or fixed charge, and the layer was put at the interface by hand. The potentials have no explicit long-range electrostatics. PET-MAD's energies favour large dipoles more than r²SCAN's do, so it probably exaggerates differences between layers. The slab's free faces can set its gap. The melt's height is fixed by an assumed volume for each oxide, which the added thickness mostly repeats.", "note": "This is one small glass. Its step scatters from glass to glass by 0.6 to 1.2 V, depending on the layer, so only the mean of many is a prediction. A state's shares are as the DFT code divides it among the atoms, and another division would give other shares.", "zero_of_the_shifts": "The blank only adds HfO₂ to HfO₂, which should shift nothing, yet its vacuum step lies 0.26 ± 0.05 V from that of the stack with no layer, for an unknown cause. So the zero of these shifts is unsure by about that much, and those from the blank were mostly more negative than the measured ones. This layer's mean shift is negative from the blank and positive from the stack with no layer, so the calculation doesn't show which way it moves a threshold.", "threshold_shift_of_all_cells_V": {"mean": -0.208, "standard_error": 0.075, "cells": 126, "mean_from_the_stack_with_no_layer": 0.061}, "r2SCAN": {"vacuum_step_hafnia_less_silica_eV": -3.314, "slab_gap_eV": 0.726, "highest_filled_state_shares": {"Si": 0.06, "O": 0.94, "Hf": 0.0, "Sc": 0.0, "B": 0.0}, "lowest_empty_state_shares": {"Si": 0.0, "O": 0.39, "Hf": 0.61, "Sc": 0.0, "B": 0.0}, "threshold_shift_V": 1.222, "largest_force_left_eV_per_angstrom": 0.079, "dopants": {"B": {"effective_coordination_number": 2.96, "oxygen_bond_angstrom": 1.37, "share_of_its_oxygens_on_Si": 0.08, "share_of_its_oxygens_on_Hf": 0.83}, "Sc": {"effective_coordination_number": 5.04, "oxygen_bond_angstrom": 2.074, "share_of_its_oxygens_on_Si": 0.4, "share_of_its_oxygens_on_Hf": 0.7}}, "Si_O_Si_bridges": 42, "oxygens_on_one_Si": 12, "O_O_bonds": 0}, "structure_from_the_learned_potentials": {"cell_angstrom": [10.5, 10.5, 29.0], "elements": "Si O Si Si Si O O O O Si O O Si O O O O O Si O O Si O O Si Si O Si O Si O O O O Si O O Si O Si O O O Si Si O Si Si Si O Si O O O Si O O O O O O O O Si O O O O O Si O O O Hf Hf Hf Hf Hf Hf O Hf O Hf O O O O O Hf Hf O O O O Hf O O O Hf O O O O O Hf O O O O Hf Hf Hf Hf O O O O O O O O Hf O Hf O O O Hf O O O O Hf O O O O Hf O Hf O O Hf O O Sc O Sc O O Sc B Sc O O O O B O B O B O O", "tags": "11110110001110111110001100100110001001000111100100111100011001000011011112122121111121212221122221111212121121221211221111211221112211222222122211111111111111111111", "positions_angstrom": [[6.28, 7.595, 12.078], [10.285, 2.017, 12.102], [6.956, 8.556, 14.951], [2.316, 7.35, 9.661], [8.864, 7.868, 6.531], [2.19, 2.108, 12.836], [1.697, 6.182, 10.616], [5.533, 2.681, 6.868], [7.373, 4.471, 6.228], [2.384, 2.802, 9.084], [8.27, 4.722, 15.377], [9.211, 3.729, 10.436], [5.004, 4.963, 11.941], [10.433, 10.126, 8.759], [4.739, 10.064, 10.561], [8.802, 1.187, 10.0], [9.592, 7.954, 10.331], [3.347, 1.727, 9.841], [8.244, 7.482, 9.685], [9.747, 3.645, 5.58], [7.304, 3.575, 8.673], [9.928, 2.061, 5.96], [4.089, 2.802, 15.606], [9.051, 2.104, 16.025], [4.35, 5.27, 8.988], [6.373, 3.944, 7.379], [2.607, 8.596, 10.619], [0.784, 9.171, 7.747], [3.167, 4.187, 8.869], [1.937, 5.745, 12.15], [1.061, 4.418, 12.429], [6.188, 0.344, 5.85], [8.029, 0.079, 7.695], [1.421, 7.861, 8.433], [1.147, 2.903, 11.872], [2.064, 2.247, 7.621], [4.922, 0.519, 8.202], [6.149, 2.12, 12.03], [10.311, 8.581, 6.61], [8.949, 4.845, 6.361], [3.718, 6.763, 9.068], [1.531, 6.902, 13.203], [6.132, 5.997, 12.434], [8.516, 4.521, 9.216], [4.733, 0.922, 9.739], [1.906, 10.106, 7.064], [2.13, 1.106, 6.487], [8.979, 2.301, 11.143], [5.07, 1.144, 6.702], [5.334, 5.141, 7.72], [3.773, 9.23, 11.525], [3.514, 5.398, 12.434], [5.856, 1.846, 10.461], [7.933, 5.877, 9.79], [7.746, 10.481, 6.089], [3.649, 1.097, 5.904], [9.071, 6.394, 5.856], [5.265, 3.455, 12.535], [5.126, 4.897, 10.346], [9.815, 1.931, 7.589], [0.899, 1.515, 5.489], [5.582, 1.057, 13.086], [9.45, 4.824, 7.918], [9.256, 0.728, 8.528], [8.181, 7.773, 8.016], [7.981, 8.925, 5.65], [3.024, 10.118, 12.606], [7.732, 2.348, 12.158], [8.751, 1.072, 5.372], [6.979, 4.572, 16.311], [6.941, 7.976, 10.655], [1.278, 2.967, 10.248], [1.568, 9.095, 19.512], [7.094, 9.168, 23.199], [3.959, 9.797, 16.343], [8.844, 6.584, 22.1], [5.342, 1.332, 22.097], [3.414, 4.899, 19.346], [5.342, 6.582, 22.101], [5.534, 0.558, 16.589], [4.042, 6.464, 15.889], [5.678, 5.366, 15.788], [7.59, 0.97, 16.678], [3.66, 8.854, 18.161], [1.841, 10.463, 23.568], [10.376, 1.299, 18.697], [0.097, 5.176, 21.621], [1.93, 6.387, 19.884], [0.093, 9.171, 23.2], [1.842, 6.582, 22.104], [0.09, 10.425, 21.616], [2.894, 4.899, 15.52], [1.575, 3.88, 19.407], [3.591, 10.42, 21.613], [0.093, 3.919, 23.201], [7.094, 2.446, 21.809], [1.84, 2.769, 23.625], [5.746, 6.511, 19.954], [9.734, 9.167, 15.669], [8.791, 9.04, 19.967], [7.473, 5.46, 17.666], [8.844, 8.02, 23.627], [7.692, 10.027, 15.118], [5.342, 10.461, 23.57], [7.193, 8.002, 19.705], [0.094, 7.701, 21.809], [2.092, 1.244, 20.03], [0.215, 6.094, 17.816], [8.841, 10.462, 23.574], [3.325, 10.258, 19.563], [8.844, 1.333, 22.099], [3.593, 9.169, 23.198], [10.215, 9.889, 18.96], [1.843, 8.023, 23.628], [5.09, 1.04, 19.831], [7.068, 8.179, 13.388], [7.095, 10.419, 21.614], [3.592, 7.695, 21.812], [0.426, 8.782, 17.28], [8.85, 10.046, 17.359], [0.002, 7.105, 15.07], [7.097, 4.741, 19.527], [0.092, 2.453, 21.807], [1.565, 2.182, 18.247], [8.104, 7.73, 15.836], [7.094, 7.695, 21.81], [8.84, 5.211, 23.571], [1.935, 7.629, 18.086], [2.77, 8.011, 16.026], [6.628, 3.044, 16.78], [5.343, 2.769, 23.624], [3.589, 5.168, 21.618], [10.407, 5.103, 19.52], [5.241, 3.891, 19.222], [7.09, 5.169, 21.616], [3.592, 2.446, 21.81], [5.341, 5.21, 23.574], [3.592, 3.917, 23.201], [8.844, 2.77, 23.627], [1.84, 1.334, 22.096], [3.19, 0.879, 17.782], [5.343, 8.02, 23.624], [7.093, 3.917, 23.199], [1.843, 5.212, 23.58], [8.889, 3.852, 19.505], [3.948, 1.762, 13.855], [7.121, 1.17, 18.684], [9.281, 6.071, 16.28], [6.069, 9.518, 19.155], [0.89, 2.452, 16.374], [4.929, 2.286, 17.647], [0.675, 7.601, 13.982], [1.469, 0.201, 13.611], [8.612, 6.4, 19.957], [0.087, 0.523, 15.212], [3.223, 3.602, 17.569], [3.569, 6.209, 17.829], [10.338, 1.74, 15.875], [5.414, 8.372, 15.541], [3.333, 3.781, 16.14], [0.419, 8.951, 13.835], [6.198, 0.387, 19.266], [2.969, 0.346, 14.998], [4.736, 8.104, 12.182]]}, "structure_after_r2SCAN": {"cell_angstrom": [10.5, 10.5, 29.0], "elements": "Si O Si Si Si O O O O Si O O Si O O O O O Si O O Si O O Si Si O Si O Si O O O O Si O O Si O Si O O O Si Si O Si Si Si O Si O O O Si O O O O O O O O Si O O O O O Si O O O Hf Hf Hf Hf Hf Hf O Hf O Hf O O O O O Hf Hf O O O O Hf O O O Hf O O O O O Hf O O O O Hf Hf Hf Hf O O O O O O O O Hf O Hf O O O Hf O O O O Hf O O O O Hf O Hf O O Hf O O Sc O Sc O O Sc B Sc O O O O B O B O B O O", "tags": "11110110001110111110001100100110001001000111100100111100011001000011011112122121111121212221122221111212121121221211221111211221112211222222122211111111111111111111", "positions_angstrom": [[6.231, 7.633, 12.025], [10.28, 2.073, 12.076], [6.843, 8.75, 14.793], [2.32, 7.356, 9.64], [8.864, 7.868, 6.531], [2.182, 2.299, 12.688], [1.67, 6.186, 10.56], [5.533, 2.681, 6.868], [7.373, 4.471, 6.228], [2.384, 2.802, 9.084], [8.067, 5.033, 15.038], [9.197, 3.759, 10.435], [4.947, 5.0, 11.933], [10.433, 10.126, 8.759], [4.757, 10.064, 10.528], [8.796, 1.197, 10.002], [9.533, 7.97, 10.411], [3.309, 1.71, 9.862], [8.249, 7.501, 9.695], [9.747, 3.645, 5.58], [7.304, 3.575, 8.673], [9.928, 2.061, 5.96], [3.961, 3.032, 15.349], [8.927, 2.384, 15.656], [4.35, 5.27, 8.988], [6.373, 3.944, 7.379], [2.612, 8.577, 10.633], [0.784, 9.171, 7.747], [3.167, 4.187, 8.869], [1.871, 5.828, 12.104], [0.931, 4.545, 12.398], [6.188, 0.344, 5.85], [8.029, 0.079, 7.695], [1.421, 7.861, 8.433], [1.072, 3.057, 11.792], [2.064, 2.247, 7.621], [4.922, 0.519, 8.202], [6.131, 2.158, 11.992], [10.311, 8.581, 6.61], [8.949, 4.845, 6.361], [3.718, 6.763, 9.068], [1.517, 7.048, 13.117], [6.036, 6.053, 12.454], [8.499, 4.551, 9.205], [4.716, 0.933, 9.725], [1.906, 10.106, 7.064], [2.13, 1.106, 6.487], [8.95, 2.33, 11.119], [5.07, 1.144, 6.702], [5.334, 5.141, 7.72], [3.758, 9.286, 11.498], [3.444, 5.439, 12.416], [5.824, 1.889, 10.431], [7.887, 5.889, 9.768], [7.746, 10.481, 6.089], [3.649, 1.097, 5.904], [9.071, 6.394, 5.856], [5.227, 3.486, 12.513], [5.112, 4.908, 10.353], [9.815, 1.931, 7.589], [0.899, 1.515, 5.489], [5.558, 1.091, 13.035], [9.45, 4.824, 7.918], [9.256, 0.728, 8.528], [8.181, 7.773, 8.016], [7.981, 8.925, 5.65], [2.993, 10.289, 12.472], [7.711, 2.387, 12.145], [8.751, 1.072, 5.372], [6.797, 4.854, 15.987], [6.844, 7.964, 10.591], [1.235, 3.052, 10.186], [1.439, 9.402, 19.18], [6.988, 9.499, 22.847], [3.846, 10.024, 16.077], [8.738, 6.914, 21.748], [5.236, 1.663, 21.746], [3.281, 5.19, 18.987], [5.236, 6.912, 21.749], [5.402, 0.826, 16.26], [3.82, 6.699, 15.471], [5.465, 5.628, 15.523], [7.466, 1.253, 16.321], [3.562, 9.083, 17.897], [1.735, 10.794, 23.217], [10.268, 1.58, 18.422], [-0.009, 5.506, 21.269], [1.814, 6.684, 19.555], [-0.013, 9.501, 22.848], [1.736, 6.913, 21.753], [-0.017, 10.755, 21.264], [2.701, 5.099, 15.238], [1.437, 4.162, 19.074], [3.485, 10.75, 21.262], [-0.013, 4.249, 22.85], [6.988, 2.776, 21.458], [1.734, 3.099, 23.273], [5.641, 6.82, 19.613], [9.611, 9.422, 15.365], [8.661, 9.313, 19.675], [7.308, 5.712, 17.358], [8.738, 8.35, 23.275], [7.577, 10.233, 14.84], [5.236, 10.791, 23.218], [7.111, 8.244, 19.259], [-0.012, 8.031, 21.458], [1.994, 1.556, 19.71], [0.085, 6.331, 17.491], [8.735, 10.792, 23.222], [3.191, 10.532, 19.24], [8.738, 1.664, 21.748], [3.487, 9.499, 22.846], [10.073, 10.172, 18.649], [1.736, 8.353, 23.276], [4.986, 1.302, 19.512], [7.075, 8.221, 13.301], [6.989, 10.749, 21.262], [3.486, 8.025, 21.46], [0.257, 9.022, 16.994], [8.735, 10.37, 17.054], [-0.233, 7.36, 14.753], [6.964, 4.994, 19.207], [-0.014, 2.783, 21.455], [1.452, 2.449, 17.922], [7.944, 8.008, 15.804], [6.988, 8.026, 21.459], [8.734, 5.541, 23.22], [1.807, 7.903, 17.763], [2.596, 8.266, 15.75], [6.491, 3.318, 16.437], [5.237, 3.099, 23.272], [3.483, 5.498, 21.266], [10.274, 5.357, 19.187], [5.112, 4.173, 18.926], [6.984, 5.5, 21.264], [3.486, 2.776, 21.459], [5.235, 5.54, 23.222], [3.485, 4.248, 22.85], [8.738, 3.1, 23.275], [1.734, 1.665, 21.744], [3.07, 1.123, 17.48], [5.237, 8.35, 23.273], [6.987, 4.247, 22.848], [1.736, 5.542, 23.229], [8.755, 4.11, 19.189], [3.891, 1.868, 13.676], [6.968, 1.505, 18.322], [9.124, 6.316, 15.985], [6.018, 9.812, 18.806], [0.756, 2.706, 16.066], [4.822, 2.54, 17.33], [0.572, 7.81, 13.73], [1.354, 0.419, 13.318], [8.519, 6.676, 19.609], [-0.038, 0.759, 14.923], [3.106, 3.855, 17.288], [3.406, 6.46, 17.46], [10.213, 1.996, 15.544], [5.286, 8.611, 15.322], [3.19, 4.008, 15.857], [0.375, 9.159, 13.567], [6.099, 0.678, 18.93], [2.795, 0.553, 14.806], [4.699, 8.195, 12.255]]}, "run_times": ["melt and quench of 2 cells with the learned potential PET-MAD, 64 runs (164 atoms): 2,344 to 6,112 s each on 4 vCPUs (AMD EPYC, Intel Xeon).", "r²SCAN relaxation, 128 runs (164 atoms): 100 to 1,274 s each on 16 vCPUs (AMD EPYC, Intel Xeon).", "HSE06 single point, 4 runs (164 atoms): 484 to 896 s each on 16 vCPUs (AMD EPYC, Intel Xeon)."]}